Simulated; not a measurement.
{"formula": "La5Au2Sb", "space_group": "I4/mcm", "property": "relaxed structure and formation energy", "method": {"name": "r²SCAN", "program": "our DFT code", "known_error": "On alloys and other crystals with few anions or none in our tests, it missed measured formation enthalpies by 0.05 eV per atom and volumes by 1.5% on average. Its competing phases and elements may have used any of our builds. Put on one zero, their energies agreed within 0.13 meV per atom in nine of ten, but about one magnetic run in fifty ended in another state."}, "notes": ["A learned potential took the relaxation's first steps, and DFT finished it. No distortion of lower symmetry was looked for, except any that an order of spins or orbitals brings, so the crystal may be unstable against one.", "The values with spin–orbit coupling rest on a further run, with no atom moved and the spins started along c. All the others leave it out. In our tests on six compounds, our DFT code and VASP differed by 0.01 eV per atom on average in the coupling's effect on the formation energy.", "The hull is built from a list of measured and predicted phases of these elements, in the same method. Most of those were relaxed by a learned potential and then loosely by DFT, which in a few left the potential's cell as it was.", "In our tests the cohesive energies of 22 transition metals missed by 0.4 eV per atom on average, and a compound carries its elements' errors in proportion.", "The states at the Fermi level are averaged over about 0.1 eV.", "A label such as La1 counts that element's sites, in the structure's order.", "The formation energy is relative to double hcp La, fcc Au and rhombohedral Sb.", "Our list of phases has no other structure of this formula, so none was compared."], "caution": "Some of these results are doubtful; see the notes after them.", "values": {"formation_energy_eV_per_atom": -0.832, "energy_above_hull_meV_per_atom": 36, "cohesive_energy_eV_per_atom": 4.46, "band_gap_eV": 0.0, "states_at_fermi_level_per_eV_per_atom": 0.93, "unenhanced_sommerfeld_coefficient_mJ_per_K2_per_mol_of_atoms": 2.2, "density_g_per_cm3": 8.12, "volume_Å3_per_atom": 30.93, "magnetic_order": "ferromagnetic", "kind_of_order_is_decided_in_this_method": true, "net_moment_μB_per_formula_unit": 1.16, "formation_energy_with_spin_orbit_eV_per_atom": -0.854, "band_gap_with_spin_orbit_eV": 0.0, "states_at_fermi_level_with_spin_orbit_per_eV_per_atom": 0.93, "dimensions_of_bonding": 3, "is_polar": false, "nearest_neighbours_Å": {"La–Au": 3.17, "La–Sb": 3.42}, "neighbours": {"La1": "4 Au at 3.30 Å, 2 Sb at 3.42 Å and 8 La at 3.76 Å", "La2": "3 Au (1 at 3.17 and 2 at 3.18 Å), 2 Sb at 3.52 Å and 7 La at 3.66 to 3.95 Å", "Au": "8 La (2 at 3.17, 4 at 3.18 and 2 at 3.30 Å) and 1 Au at 3.28 Å", "Sb": "10 La (2 at 3.42 and 8 at 3.52 Å)"}, "lowest_mixture_of_other_formulas": [{"formula": "La2Au", "space_group": "Pnma", "share_of_atoms": 0.375, "formation_energy_eV_per_atom": -0.632, "structure_is_from": "the Materials Project"}, {"formula": "La2Sb", "space_group": "I4/mmm", "share_of_atoms": 0.375, "formation_energy_eV_per_atom": -1.083, "structure_is_from": "the Materials Project"}, {"formula": "LaAu", "space_group": "Cmcm", "share_of_atoms": 0.25, "formation_energy_eV_per_atom": -0.9, "structure_is_from": "the Materials Project"}], "energy_above_that_mixture_meV_per_atom": 36}, "structure": {"cell": {"a": 8.507, "c": 13.679}, "sites": [["La", "4c", 0, 0, 0], ["La", "16l", 0.1571, 0.6571, 0.1439], ["Au", "8h", 0.3639, 0.8639, 0], ["Sb", "4a", 0, 0, 0.25]], "relaxed_in": "r²SCAN", "before_relaxation": {"source": "a calculated one, made by putting other elements into a structure from the Materials Project or the Crystallography Open Database and relaxing it with the learned potential PET-OMat", "space_group": "I4/mcm", "cell": {"a": 8.329, "c": 14.256}, "sites": [["La", "4c", 0, 0, 0], ["La", "16l", 0.1571, 0.6571, 0.1456], ["Au", "8h", 0.3656, 0.8656, 0], ["Sb", "4a", 0, 0, 0.25]]}}, "notes_on_the_results": {"notes": ["DFT often gives a metal weak moments that the real one lacks, so this one's may not be real."]}, "run_times": {"relaxation_and_ground_state": ["The learned potential PET-MAD, first guess at the structure, which DFT may not use (16 atoms): 10 s on 4 vCPUs (AMD EPYC).", "Our DFT code, r²SCAN single point, 5 runs (16 atoms): from 29 s (75 k-points, light settings) to 5.1 min (75 k-points, spin-polarised, light settings) on 4 vCPUs (Intel Xeon), summing to 11 min.", "Our DFT code, r²SCAN single point, 5 runs (16 atoms): from 22 s (200 k-points) to 2.3 min (75 k-points, spin-polarised, light settings) on 16 vCPUs (Intel Xeon), summing to 5.0 min.", "Our DFT code, r²SCAN relaxation, 2 runs (16 atoms, 75 k-points): 24 s (4 steps) and 81 s (spin-polarised, 6 steps) on 16 vCPUs (Intel Xeon).", "Our DFT code, r²SCAN single point with band energies (16 atoms, 200 k-points, bands at 61 k-points, spin-polarised): 2.9 min on 16 vCPUs (Intel Xeon).", "Our DFT code, r²SCAN single point with density of states (16 atoms, 75 k-points, 600-point k-mesh for the density of states, spin-polarised): 70 s on 16 vCPUs (Intel Xeon).", "Our DFT code, r²SCAN+SOC single point with density of states (16 atoms, 75 k-points, 600-point k-mesh for the density of states): 7.4 min on 16 vCPUs (Intel Xeon).", "Together these used 5.6 vCPU-hours."]}}